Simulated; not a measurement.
{"formula": "MgGaAlS4", "space_group": "Imma", "property": "effective masses", "method": {"name": "r²SCAN without spin–orbit coupling or phonons, as the bare bands' conductivity masses, averaged over each edge's carriers at 300 K", "program": "The DFT code and BoltzTraP2 26.3.1", "known_error": "In our tests against HSE06 with spin–orbit coupling, r²SCAN's mean masses were 8% off for the electrons of 12 semiconductors and 13% off for the holes of nine, which were mostly too light."}, "notes": ["A carrier's mass is the harmonic mean over directions.", "The distance to the next band is the least at one k-point, among the states within 0.1 eV of the edge.", "Coordinates of k are in the reciprocal axes of the conventional cell.", "The remaining notes are on the crystal's structure and ground state.", "The gap in r²SCAN is typically 20 to 30% too narrow, by our tests."], "structure": {"cell": {"a": 7.135, "b": 7.245, "c": 10.152}, "sites": [["Mg", "4c", 0.25, 0.25, 0.25], ["Ga", "4e", 0, 0.25, 0.6367], ["Al", "4a", 0, 0, 0], ["S", "8h", 0, 0.0083, 0.2361], ["S", "8i", 0.2338, 0.25, 0.0003]], "relaxed_in": "r²SCAN", "starting_structure": "a calculated one from the Alexandria database"}, "values": {"electron_mass_mₑ": 0.2, "electron_masses_by_direction_mₑ": {"along a": 0.16, "along c": 0.21, "along b": 0.27}, "electron_density_of_states_mass_mₑ": 0.2, "effective_density_of_conduction_states_at_300_K_per_cm3": 2.2e+18, "conduction_bottom_at": "Γ", "distance_to_the_next_conduction_band_eV": 0.43, "hole_mass_mₑ": 0.71, "hole_masses_by_direction_mₑ": {"along a": 0.3, "along c": 1.3, "along b": 11}, "hole_density_of_states_mass_mₑ": 2.0, "effective_density_of_valence_states_at_300_K_per_cm3": 6.9e+19, "valence_top_at": "near k = (0, 0.18, 0)", "distance_to_the_next_valence_band_eV": 0.22}, "ground_state": {"method": "r²SCAN", "program": "dft", "energy_above_hull_meV_per_atom": 42, "magnetic_order": "none"}, "notes_on_the_results": {"notes": ["The valence band comes within 0.02 eV of its top at Γ too."]}, "run_times": {"this_property": ["r²SCAN single point with band energies, 2 runs (14 atoms, 48 k-points): 5 s (bands at 1 k-point) and 13 s (bands at 38 k-points) on 4 vCPUs (AMD EPYC).", "r²SCAN single point with band energies, 5 runs (14 atoms, 48 k-points): from 10 s (bands at 255 k-points) to 15 s (bands at 320 k-points) on 16 vCPUs (AMD EPYC), summing to 61 s.", "BoltzTraP2, band interpolation and Boltzmann transport (14 atoms, 7 bands, 731 irreducible k-points): 21 s on 4 vCPUs (Intel Xeon).", "Together these used 19 vCPU-minutes."]}}